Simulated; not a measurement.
{"formula": "La6N3S4Br", "space_group": "Pnma", "property": "spin–orbit splittings at the band edges", "method": {"name": "r²SCAN with spin–orbit coupling", "program": "dft", "known_error": "In our tests on 11 semiconductors with no atom heavier than tellurium, r²SCAN's split-off energies were typically 5% under the measured ones (in Carrier and Wei, arXiv:cond-mat/0403409), while its gaps are usually too narrow, and its spin splittings have had only one test against measurement (Sakano et al., arXiv:1205.3005)."}, "notes": ["The bands, and so the gap, were made self-consistent with spin–orbit coupling, with no atom moved.", "The crystal has an inversion, which with time reversal keeps every level twofold, so no band's spins are split.", "Coordinates of k are in the reciprocal axes of the conventional cell.", "The remaining notes are on the crystal's structure and ground state.", "The gap in r²SCAN is typically 20 to 30% too narrow, by our tests."], "structure": {"cell": {"a": 11.695, "b": 4.112, "c": 27.915}, "sites": [["La", "4c", 0.059, 0.25, 0.0782], ["La", "4c", 0.0588, 0.25, 0.8083], ["La", "4c", 0.0992, 0.25, 0.5364], ["La", "4c", 0.1264, 0.25, 0.2831], ["La", "4c", 0.2512, 0.25, 0.6718], ["La", "4c", 0.2544, 0.25, 0.9369], ["N", "4c", 0.3844, 0.25, 0.7377], ["N", "4c", 0.4017, 0.25, 0.986], ["N", "4c", 0.4348, 0.25, 0.6263], ["S", "4c", 0.2945, 0.25, 0.1026], ["S", "4c", 0.3133, 0.25, 0.3637], ["S", "4c", 0.3551, 0.25, 0.4958], ["S", "4c", 0.3663, 0.25, 0.2362], ["Br", "4c", 0.46, 0.25, 0.8624]], "relaxed_in": "r²SCAN", "starting_structure": "a measured one from the Crystallography Open Database"}, "values": {"r²SCAN_gap_without_the_coupling_eV": 1.64, "r²SCAN_gap_with_the_coupling_eV": 1.64, "valence_top_at": "near k = (0.12, 0.5, 0.5)", "conduction_bottom_at": "Γ", "valence_spin_splitting_meV": 0, "valence_spin_splitting_coefficient_α_eV_Å": 0, "conduction_spin_splitting_meV": 0, "conduction_spin_splitting_coefficient_α_eV_Å": 0}, "ground_state": {"method": "r²SCAN", "program": "dft", "energy_above_hull_meV_per_atom": 0, "magnetic_order": "none"}, "notes_on_the_results": {"notes": ["Without the coupling, neither edge is a threefold level that lies clear of the other bands, so no split-off energy is given."]}, "run_times": {"this_property": ["r²SCAN+SOC single point with band energies (56 atoms, 10 k-points, with a search for the band edges over many further k-points): 3.4 min on 16 vCPUs (AMD EPYC)."]}}